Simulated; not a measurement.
{"material": "amorphous Ge₁₆Sb₁₆Se₆₈", "nominal_atomic_percent": {"Ge": 16.0, "Sb": 16.0, "Se": 68.0}, "how_its_cells_were_made": "A learned potential (a NEP) cooled 6 melts of about 100 atoms (starting temperature 1200 K) at 0.7 K/ps, under 0.3 GPa, and another, PET-MAD, annealed them. VASP, in r²SCAN+rVV10 without spin, then relaxed each glass's atoms and volume at 0 K. The melts were cooled under a load, which was chosen to bring six trial glasses near their measured densities. So fast a quench leaves more disorder than a real glass has, and the composition may really crystallise or unmix.", "cell": "Number 5 of 6. One cell's values scatter about the glass's.", "atoms_in_the_cell": {"Ge": 16, "Sb": 16, "Se": 68}, "structure": {"method": "A learned potential's quench, last relaxed in r²SCAN+rVV10 by our DFT code.", "cubic_cell_side_angstrom": 14.558, "positions_angstrom": {"Ge": [[3.77, 7.48, 0.69], [14.42, 3.06, 5.91], [9.79, 12.76, 11.31], [2.22, 11.17, 9.71], [7.94, 8.37, 6.95], [1.02, 6.16, 2.58], [8.67, 14.55, 8.4], [11.35, 8.28, 5.74], [10.72, 10.28, 12.93], [4.75, 8.7, 8.85], [7.05, 7.64, 10.37], [4.21, 2.61, 12.68], [14.35, 8.75, 5.06], [12.57, 13.26, 2.07], [7.03, 14.09, 5.76], [4.85, 0.16, 0.68]], "Sb": [[9.46, 13.97, 3.03], [0.45, 2.51, 10.54], [13.45, 13.9, 5.84], [10.28, 7.15, 14.54], [8.03, 4.69, 1.91], [3.41, 0.06, 9.6], [7.69, 13.32, 14.24], [7.67, 4.38, 12.33], [11.46, 4.89, 3.96], [13.58, 8.1, 12.91], [1.11, 12.89, 0.05], [6.88, 3.2, 5.71], [1.6, 5.53, 13.11], [5.07, 6.82, 5.16], [11.76, 4.08, 8.86], [11.56, 2.38, 12.12]], "Se": [[3.13, 5.42, 1.73], [1.79, 10.75, 13.23], [7.69, 12.09, 2.47], [3.08, 1.61, 14.49], [12.72, 6.24, 0.07], [8.99, 7.99, 9.05], [10.75, 6.03, 6.22], [0.43, 8.05, 1.24], [9.21, 0.49, 6.15], [2.63, 4.85, 7.13], [8.62, 2.05, 9.67], [9.31, 3.62, 8.08], [1.11, 6.75, 4.87], [11.36, 8.43, 11.57], [6.53, 13.54, 8.04], [9.39, 4.04, 14.27], [1.26, 3.13, 3.96], [7.61, 6.98, 12.54], [0.47, 12.53, 4.26], [14.4, 4.07, 2.35], [5.83, 9.55, 6.84], [5.72, 1.11, 4.65], [11.28, 12.29, 3.83], [12.43, 8.56, 3.64], [12.31, 1.62, 9.67], [14.08, 0.29, 2.84], [7.04, 1.09, 0.73], [5.9, 9.71, 10.64], [5.18, 12.84, 13.84], [10.25, 12.89, 9.01], [7.55, 6.37, 5.73], [13.17, 8.79, 7.14], [9.45, 6.84, 2.46], [13.9, 12.52, 8.09], [2.47, 9.08, 1.9], [2.87, 12.1, 1.81], [10.71, 9.7, 0.63], [5.24, 4.42, 4.07], [5.58, 4.16, 13.85], [13.63, 11.52, 0.84], [14.02, 2.64, 12.95], [5.65, 3.06, 8.06], [11.03, 4.78, 11.29], [6.06, 7.82, 1.22], [1.69, 12.6, 7.9], [3.36, 7.43, 12.94], [5.37, 6.43, 9.17], [4.1, 12.26, 10.59], [12.13, 2.8, 5.53], [7.03, 11.94, 4.77], [8.53, 0.03, 12.05], [3.44, 2.6, 7.52], [10.76, 14.31, 0.83], [0.36, 4.71, 7.62], [2.8, 4.01, 11.3], [0.44, 11.05, 11.31], [0.56, 1.1, 7.01], [0.13, 6.51, 11.2], [9.53, 3.21, 3.4], [5.63, 8.71, 3.34], [5.33, 1.26, 11.16], [8.57, 10.85, 12.08], [11.84, 12.32, 12.42], [2.44, 8.92, 8.89], [1.4, 10.43, 5.1], [9.48, 9.75, 5.79], [1.38, 0.22, 11.17], [3.69, 14.12, 2.69]]}}, "density": {"method": "The volume that VASP's r²SCAN+rVV10 gave after the learned potential's quench.", "known_error": "It was about 4% under the measured density in 32 chalcogenide glasses and films.", "g_per_cm3": 4.56}, "thermal_conductivity": {"method": "Calculated by the harmonic theory of Allen and Feldman, in r²SCAN+rVV10 without spin, by our plane-wave PAW DFT code. That relaxed the cell's atoms again at its volume, to 0.003 eV/Å, and found its force constants by perturbation theory, at 300 eV and Γ. They were interpolated to 4×4×4 wavevectors, with the long-ranged forces of the Born charges. A mode's diffusivity sums its couplings to the others by the heat flux, and we gave that sum's delta function a Gaussian's standard deviation of 0.36 meV, which is four spacings of the lower half of the modes. The modes have Bose–Einstein statistics, and the structure is frozen at every temperature. Anharmonicity, the long free paths of sound waves, any electrons' heat and a film's interfaces are left out.", "known_error": "It usually reads low, and it failed its check on changes. For about 35 chalcogenide glasses and films at room temperature, it gave a median of about 0.75 of the measured value, and 0.6 to 1.15 for eight in ten. Most bulk selenides read about 0.7, as did Ge₂Sb₂Te₅, the best-measured film, while one laboratory's films and two Te-rich glasses mostly read high. It followed the changes among bulk Ge–Ga–Se glasses, but among like tellurides it did worse than assuming none. Other temperatures are unchecked, and many such glasses soften or crystallise below 600 K.", "at_300_k_w_per_m_k": 0.138, "along_x_y_and_z_at_300_k_w_per_m_k": [0.151, 0.135, 0.129], "by_temperature_w_per_m_k": {"100 K": 0.125, "150 K": 0.133, "200 K": 0.136, "250 K": 0.138, "300 K": 0.138, "400 K": 0.139, "500 K": 0.14, "600 K": 0.14}}, "dielectric_response": {"method": "Perturbation theory in r²SCAN+rVV10 by our DFT code, on one shifted k-point, with the ions' part from the harmonic modes at Γ. One soft mode can dominate that part in a cell.", "known_error": "These weren't checked against measurements, and defect levels in a quenched cell's gap can inflate them. In 99 chalcogenide cells the electronic constant was a median 6% above that of a method in VASP, and the static one 9%.", "electronic_dielectric_constant": 7.62, "static_dielectric_constant": 12.4, "mean_born_charges_e": {"Ge": 2.47, "Sb": 2.73, "Se": -1.22}}, "run_times": ["r²SCAN+rVV10 relaxation, perturbation theory with a field and Allen–Feldman sums in our DFT code (100 atoms): 1,124 s on 16 vCPUs (AMD EPYC)."]}